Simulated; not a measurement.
{"formula": "BaFeSi3", "space_group": "I4mm", "property": "relaxed structure and formation energy", "method": {"name": "r²SCAN", "program": "dft", "known_error": "On magnetic metals in our tests, it missed measured formation enthalpies by 0.08 eV per atom and volumes by 2% on average. Its competing phases and elements may have used any of our builds. Put on one zero, their energies agreed within 0.13 meV per atom in nine of ten, but about one magnetic run in fifty ended in another state."}, "notes": ["A learned potential took the relaxation's first steps, and DFT finished it. No distortion of lower symmetry was looked for, except any that an order of spins or orbitals brings, so the crystal may be unstable against one.", "The hull is built from a list of measured and predicted phases of these elements, in the same method. Most of those were relaxed by a learned potential and then loosely by DFT, which in a few left the potential's cell as it was.", "In our tests the cohesive energies of 22 transition metals missed by 0.4 eV per atom on average, and a compound carries its elements' errors in proportion.", "The states at the Fermi level are averaged over about 0.1 eV.", "A label such as Si1 counts that element's sites, in the structure's order.", "The formation energy is relative to bcc Ba, ferromagnetic bcc Fe and diamond Si.", "Our list of phases has no other structure of this formula, so none was compared.", "r²SCAN puts the magnetic metals Cr, Fe and Co too low in energy beside many of their compounds, so one that has been made can seem unstable, most of all where that element is among its competing phases. In our tests, the formation energies of CoSb, Co₂P, Zr₂Co, HfCo₂, FeGe, FeSi and Cr₃Si lay about 0.1 to 0.2 eV per atom above measured ones, but those of Pt's alloys with Cr or Fe (CrPt₃, FePt, FePt₃ and Fe₃Pt) lay about as far below.", "r²SCAN can give a metal moments that are too large, or that the real one lacks, and can choose the wrong order."], "structure": {"cell": {"a": 4.335, "c": 10.21}, "sites": [["Ba", "2a", 0, 0, 0], ["Fe", "2a", 0, 0, 0.3525], ["Si", "2a", 0, 0, 0.6084], ["Si", "4b", 0, 0.5, 0.2492]], "relaxed_in": "r²SCAN", "before_relaxation": {"source": "a guess, made by putting other elements into a known structure and scaling its cell", "space_group": "I4mm", "cell": {"a": 4.304, "c": 10.091}, "sites": [["Ba", "2a", 0, 0, 0], ["Fe", "2a", 0, 0, 0.3541], ["Si", "2a", 0, 0, 0.5968], ["Si", "4b", 0, 0.5, 0.2489]]}}, "values": {"formation_energy_eV_per_atom": -0.099, "energy_above_hull_meV_per_atom": 291, "cohesive_energy_eV_per_atom": 4.24, "band_gap_eV": 0.0, "states_at_fermi_level_per_eV_per_atom": 0.53, "unenhanced_sommerfeld_coefficient_mJ_per_K2_per_mol_of_atoms": 1.25, "density_g_per_cm3": 4.8, "volume_Å3_per_atom": 19.19, "magnetic_order": "ferromagnetic", "kind_of_order_is_decided_in_this_method": true, "net_moment_μB_per_formula_unit": 2.0, "dimensions_of_bonding": 3, "is_polar": true, "nearest_neighbours_Å": {"Fe–Si": 2.41, "Si–Si": 2.6, "Ba–Si": 3.26}, "neighbours": {"Ba": "12 Si (4 at 3.26, 4 at 3.34 and 4 at 3.35 Å) and 4 Fe at 3.42 Å [1 more Si at 4.00 Å]", "Fe": "5 Si (4 at 2.41 and 1 at 2.61 Å) and 4 Ba at 3.42 Å", "Si1": "4 Si at 2.60 Å, 1 Fe at 2.61 Å and 4 Ba at 3.26 Å", "Si2": "2 Fe at 2.41 Å, 2 Si at 2.60 Å and 4 Ba (2 at 3.34 and 2 at 3.35 Å) [4 more Si at 3.07 Å]"}, "lowest_mixture_of_other_formulas": [{"formula": "Ba3Si4", "space_group": "P4_2/mnm", "share_of_atoms": 0.467, "formation_energy_eV_per_atom": -0.513, "structure_is_from": "the Materials Project"}, {"formula": "FeSi2", "space_group": "Cmce", "share_of_atoms": 0.4, "formation_energy_eV_per_atom": -0.284, "structure_is_from": "the Materials Project"}, {"formula": "FeSi", "space_group": "P2_13", "share_of_atoms": 0.133, "formation_energy_eV_per_atom": -0.276, "structure_is_from": "the Materials Project"}], "energy_above_that_mixture_meV_per_atom": 291}, "run_times": {"relaxation_and_ground_state": ["The learned potential PET-OMat, first guess at the structure, which DFT may not use (5 atoms): 8 s on 4 vCPUs (AMD EPYC).", "r²SCAN single point, 13 runs: from 9 s (5 atoms, 128 k-points, spin-polarised) to 30 s (10 atoms, 256 k-points, spin-polarised, light settings) on 4 vCPUs (AMD EPYC), summing to 4.0 min.", "r²SCAN single point, 2 runs (10 atoms, 256 k-points, spin-polarised, light settings): 10 to 15 s each on 16 vCPUs (AMD EPYC).", "r²SCAN relaxation (5 atoms, 400 k-points, spin-polarised, 7 steps): 26 s on 4 vCPUs (AMD EPYC).", "r²SCAN relaxation (10 atoms, 196 k-points, spin-polarised, 6 steps): 17 s on 16 vCPUs (AMD EPYC).", "r²SCAN relaxation (10 atoms, 196 k-points, spin-polarised, 6 steps): 5.0 min on 16 vCPUs (Intel Xeon).", "r²SCAN single point, 2 runs (10 atoms, 486 k-points, spin-polarised): 71 to 80 s each on 16 vCPUs (AMD EPYC).", "r²SCAN single point with band energies (5 atoms, 972 k-points, bands at 199 k-points, spin-polarised): 23 s on 16 vCPUs (AMD EPYC).", "Together these used 2.6 vCPU-hours."]}}